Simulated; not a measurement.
{"formula": "Ba2Rh2Cu", "space_group": "Immm", "property": "magnetic ground state among collinear orders", "method": {"name": "r²SCAN", "program": "dft", "known_error": "On metals with no moment on V to Ni or in an f shell in our tests, it told rightly whether a magnet has a net moment or is an antiferromagnet in 4 of 7, gave moments to 7 of 18 that have no magnetic order, and made weak magnets' moments several times too large. Its competing phases and elements may have used any of our builds. Put on one zero, their energies agreed within 0.13 meV per atom in nine of ten, but about one magnetic run in fifty ended in another state."}, "structure": {"cell": {"a": 4.267, "b": 5.859, "c": 9.534}, "sites": [["Ba", "4i", 0, 0, 0.308], ["Rh", "4g", 0, 0.2345, 0], ["Cu", "2b", 0, 0.5, 0.5]], "relaxed_in": "r²SCAN", "starting_structure": "a calculated one from the Alexandria database"}, "values": {"magnetic_order": "none", "kind_of_order_is_decided_in_this_method": true, "net_moment_μB_per_formula_unit": 0.0}, "ground_state": {"method": "r²SCAN", "program": "dft", "energy_above_hull_meV_per_atom": 41}, "notes_on_the_results": {"notes": ["No lower state came from starting with parallel or opposed spins. The first, coarse run had moments, which died in the relaxation."]}}